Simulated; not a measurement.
{"formula": "ZnSe", "space_group": "P6_3mc", "property": "orbital make-up of the electronic states", "method": {"name": "r²SCAN, with Löwdin's projections of the states", "program": "our DFT code", "known_error": "In our tests on 61 crystals, our DFT code and VASP agreed within 0.05 eV on a centre and 1 point on a share nine times in ten, but another choice of orbitals often changes a share by 10 to 60% of itself, and typically moves a centre by 0.1 eV, or by 0.3 for an early metal's d and 0.7 for a metal's p."}, "notes": ["Our DFT code projects the states on free atoms' orbitals, made orthogonal by Löwdin's method, and our own script averages over energy, so counts and shares are approximate.", "A shell's centre is the mean energy of the middle 80% of its filled states, over all its element's atoms, and its marks are the means around their 10% and 90% points. Its count includes its share of the bonds, so a formally empty shell has one too.", "In our tests against measurement (in arXiv:1505.05245 and arXiv:2007.11150), r²SCAN put the d states of Zn and Cd 1.6 to 3.2 eV too high.", "Energies are from the valence-band top, and states are counted down to −17 eV. A shell may have gaps between its marks, so its centre is a mean and needn't be a level. Weight in a distant band can pull a mark far out, and the centre too.", "The shares of the highest filled and the lowest empty state are means over any states that are degenerate with them. Those within 0.3 eV can differ, since a flatter band nearby can outweigh that state.", "These states are calculated without spin–orbit coupling, which would split Se 4p.", "The remaining notes are on the crystal's structure and ground state.", "A crystal with this formula and space group has been made, but this one began from another, predicted structure, and needn't have the same arrangement of atoms.", "The gap in r²SCAN is typically 20 to 30% too narrow, by our tests."], "caution": "Some of these results are doubtful; see the notes after them.", "values": {"filled_shells": {"Zn 3d": {"electrons_per_atom": 10.0, "centre_eV": -6.42, "lower_mark_eV": -6.6, "upper_mark_eV": -5.9}, "Se 4p": {"electrons_per_atom": 5.2, "centre_eV": -2.49, "lower_mark_eV": -5.5, "upper_mark_eV": -0.9}}, "shares_within_0.3_eV_of_the_valence_band_top_percent": {"Se 4p": 91, "Zn 3d": 7, "the rest": 2}, "shares_within_0.3_eV_of_the_conduction_band_bottom_percent": {"Se 4p": 7, "the rest": 93}, "shares_of_the_highest_filled_state_percent": {"Se 4p": 91, "Zn 3d": 7, "the rest": 1}, "shares_of_the_lowest_empty_state_percent": {"the rest": 100}}, "structure": {"cell": {"a": 4.004, "c": 13.112}, "sites": [["Zn", "2a", 0, 0, 0], ["Zn", "2b", "1/3", "2/3", 0.2498], ["Se", "2a", 0, 0, 0.187], ["Se", "2b", "1/3", "2/3", 0.4374]], "relaxed_in": "r²SCAN", "starting_structure": "a calculated one from the Alexandria database"}, "ground_state": {"method": "r²SCAN", "program": "our DFT code", "energy_above_hull_meV_per_atom": 0, "magnetic_order": "none"}, "notes_on_the_results": {"notes": ["At the conduction-band bottom the band is so light that few k-points lie near it, so the shares within 0.3 eV of it may be off by 10 points.", "The rest of the states lies in shells that aren't named, such as most elements' outer s, or in no orbital, as between the atoms. At the conduction-band bottom it is so large that the named shells are a poor description. Most metals' empty p shells aren't projected on, so their neighbours' counts and shares take in part of that weight."]}, "run_times": {"this_property": ["Our DFT code, r²SCAN single point with density of states (8 atoms, 147 k-points, 1,280-point k-mesh for the density of states): 11 s on 16 vCPUs (AMD EPYC)."]}}